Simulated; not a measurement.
{"formula": "C24H32Cl12N6O2Pd3", "space_group": "P-1", "property": "orbital make-up of the electronic states", "method": {"name": "r²SCAN+rVV10, with Löwdin's projections of the states", "program": "our DFT code", "known_error": "In our tests on 61 crystals, our DFT code and VASP agreed within 0.05 eV on a centre and 1 point on a share nine times in ten, but another choice of orbitals often changes a share by 10 to 60% of itself, and typically moves a centre by 0.1 eV, or by 0.3 for an early metal's d and 0.7 for a metal's p."}, "notes": ["Our DFT code projects the states on free atoms' orbitals, made orthogonal by Löwdin's method, and our own script averages over energy, so counts and shares are approximate.", "A shell's centre is the mean energy of the middle 80% of its filled states, over all its element's atoms, and its marks are the means around their 10% and 90% points. Its count includes its share of the bonds, so a formally empty shell has one too.", "Energies are from the valence-band top, and states are counted down to −12 eV. A shell may have gaps between its marks, so its centre is a mean and needn't be a level. Weight in a distant band can pull a mark far out, and the centre too.", "The shares of the highest filled and the lowest empty state are means over any states that are degenerate with them. Those within 0.3 eV can differ, since a flatter band nearby can outweigh that state.", "The rest of the states lies in shells that aren't named, such as most elements' outer s, or in no orbital, as between the atoms. Most metals' empty p shells aren't projected on, so their neighbours' counts and shares take in part of that weight."], "caution": "Some of these results are doubtful; see the notes after them.", "structure": {"cell": {"a": 7.715, "b": 7.715, "c": 15.499, "alpha": 85.43, "beta": 80.57, "gamma": 78.72}, "sites": [["N", "2i", 0.1747, 0.8261, 0.7757], ["N", "2i", 0.2253, 0.2561, 0.5168], ["N", "2i", 0.3701, 0.6152, 0.0905], ["H", "2i", 0.1054, 0.9524, 0.7643], ["H", "2i", 0.1223, 0.787, 0.8398], ["H", "2i", 0.1178, 0.0869, 0.4532], ["H", "2i", 0.1438, 0.7431, 0.7337], ["H", "2i", 0.1758, 0.362, 0.4776], ["H", "2i", 0.1884, 0.4642, 0.0698], ["H", "2i", 0.2404, 0.8227, 0.5462], ["H", "2i", 0.2833, 0.4861, 0.8018], ["H", "2i", 0.3094, 0.7226, 0.0549], ["H", "2i", 0.3355, 0.4214, 0.5809], ["H", "2i", 0.3382, 0.198, 0.1508], ["H", "2i", 0.3843, 0.9448, 0.7961], ["H", "2i", 0.4045, 0.1775, 0.3324], ["H", "2i", 0.4446, 0.2387, 0.8883], ["H", "2i", 0.4785, 0.1704, 0.675], ["H", "2i", 0.4613, 0.4242, 0.3704], ["Pd", "1a", 0, 0, 0], ["Pd", "2i", 0.1017, 0.6793, 0.3064], ["C", "2i", 0.1933, 0.0956, 0.5053], ["C", "2i", 0.2627, 0.9529, 0.5564], ["C", "2i", 0.305, 0.4648, 0.1001], ["C", "2i", 0.3213, 0.2858, 0.577], ["C", "2i", 0.3698, 0.8235, 0.7684], ["C", "2i", 0.3682, 0.9769, 0.6179], ["C", "2i", 0.3956, 0.1465, 0.6288], ["C", "2i", 0.3892, 0.3204, 0.1455], ["C", "2i", 0.3997, 0.5054, 0.828], ["C", "2i", 0.4532, 0.8185, 0.6704], ["C", "2i", 0.4603, 0.6659, 0.8185], ["C", "2i", 0.4869, 0.3654, 0.8751], ["O", "2i", 0.4273, 0.6631, 0.6368], ["Cl", "2i", 0.0365, 0.709, 0.9633], ["Cl", "2i", 0.027, 0.4001, 0.3361], ["Cl", "2i", 0.0706, 0.2544, 0.8033], ["Cl", "2i", 0.1929, 0.9488, 0.2776], ["Cl", "2i", 0.2593, 0.6253, 0.4236], ["Cl", "2i", 0.3053, 0.9789, 0.9826]], "relaxed_in": "r²SCAN+rVV10", "starting_structure": "a measured one from the Crystallography Open Database"}, "values": {"filled_shells": {"N 2p": {"electrons_per_atom": 3.3, "centre_eV": -7.78, "lower_mark_eV": -10.5, "upper_mark_eV": -3.8}, "H 1s": {"electrons_per_atom": 0.6, "centre_eV": -7.21, "lower_mark_eV": -10.4, "upper_mark_eV": -4.4}, "Pd 4d": {"electrons_per_atom": 8.8, "centre_eV": -1.65, "lower_mark_eV": -4.3, "upper_mark_eV": -0.2}, "C 2p": {"electrons_per_atom": 2.6, "centre_eV": -6.0, "lower_mark_eV": -9.7, "upper_mark_eV": -2.6}, "O 2p": {"electrons_per_atom": 4.7, "centre_eV": -4.81, "lower_mark_eV": -9.5, "upper_mark_eV": -2.2}, "Cl 3p": {"electrons_per_atom": 5.5, "centre_eV": -2.38, "lower_mark_eV": -4.3, "upper_mark_eV": -0.7}}, "shares_within_0.3_eV_of_the_valence_band_top_percent": {"Pd 4d": 63, "Cl 3p": 32, "the rest": 3}, "shares_within_0.3_eV_of_the_conduction_band_bottom_percent": {"Cl 3p": 30, "C 2p": 28, "Pd 4d": 27, "N 2p": 8, "H 1s": 1, "the rest": 5}, "shares_of_the_highest_filled_state_percent": {"Pd 4d": 66, "Cl 3p": 26, "the rest": 7}, "shares_of_the_lowest_empty_state_percent": {"Cl 3p": 46, "Pd 4d": 45, "C 2p": 2, "H 1s": 1, "the rest": 7}}, "ground_state": {"method": "r²SCAN+rVV10", "program": "our DFT code", "energy_above_hull_meV_per_atom": 173, "magnetic_order": "none"}, "notes_on_the_results": {"notes": ["What a shell has below the lowest energy that is counted, as in the 2s bands of N, O and F, is left out, so its count can be short. That limit may run through a band here, so the marks and centres of N 2p and H 1s may depend on it.", "The remaining notes are on the crystal's structure and ground state.", "In our tests on crystals of molecules, so narrow a gap in r²SCAN+rVV10 was typically 25 to 40% narrower than HSE06's."]}, "run_times": {"this_property": ["Our DFT code, r²SCAN+rVV10 single point with density of states (79 atoms, 48 k-points, 256-point k-mesh for the density of states): 7.1 min on 16 vCPUs (Intel Xeon)."]}}